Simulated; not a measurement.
{"formula": "CaY2HfAs4", "space_group": "P2/m", "property": "optical response and colour of a metal", "method": {"name": "r²SCAN", "program": "dft", "known_error": "In our tests on 21 metals, its reflectance near 633 nm missed the measured one by 4 percentage points in the median, but by 19 to 28 in copper, TiN and AuAl₂, and in an earlier test by 38 in VN."}, "notes": ["The spectrum is that of independent particles, without local fields or spin–orbit coupling. The free electrons' damping isn't calculated, but taken as 0.1 eV. The transitions between bands are smeared by 0.1 eV, and their lifetimes, which would smooth peaks and dips, are left out.", "A reflectance is a flat surface's at normal incidence, and the colour is that of its mirror reflection in daylight. They and ε are means over polarisations. The film is free-standing and has that mean ε, and the sunlight is AM1.5G. The sphere is far smaller than the wavelength, and a value for a range is a mean over photon energy.", "The lowest plasmon is taken as the first energy at which ε₁ rises through zero with an ε₂ under 2, or under 5 if that zero is sharp. The strongest peak of energy loss can lie far higher. Over 8 eV ε₁ often grazes zero, so the plasmon can be many eV wide, and another zero could have counted. Its energy hasn't been tested against measurement."], "structure": {"cell": {"a": 6.976, "b": 4.045, "c": 7.057, "beta": 109.02}, "sites": [["Ca", "1a", 0, 0, 0], ["Y", "1e", 0.5, 0.5, 0], ["Y", "1g", 0.5, 0, 0.5], ["Hf", "1f", 0, 0.5, 0.5], ["As", "2m", 0.237, 0, 0.7352], ["As", "2n", 0.245, 0.5, 0.2622]], "relaxed_in": "r²SCAN", "starting_structure": "a calculated one from the Alexandria database"}, "values": {"unscreened_plasma_energy_of_free_electrons_eV": 2.06, "least_unscreened_plasma_energy_over_polarisations_eV": 1.97, "polarisation_of_plasmon_and_onset": "none, as they are those of the mean ε", "lowest_plasmon_eV": 16.88, "interband_onset_eV": null, "reflectance_percent": {"450 nm": 37, "550 nm": 40, "633 nm": 39, "650 nm": 39}, "permittivity_at_633_nm": {"ε1": 9.3, "ε2": 12}, "interband_ε2": {"0.5 eV": 5.8, "0.75 eV": 1.4, "1 eV": 6.4, "1.25 eV": 13, "1.5 eV": 13, "2 eV": 12, "3 eV": 9.4, "5 eV": 8.6}, "colour_CIELAB": {"L*": 69, "a*": -2, "b*": 3, "C*": 3}, "sunlight_absorbed_by_an_opaque_piece_percent": 61, "daylight_through_a_10_nm_film_percent": 34, "width_of_hyperbolic_range_eV": 0.0, "absorption_of_a_small_sphere_in_water_um2_per_um3": {"400 to 700 nm": 13, "700 to 1350 nm": 4.2}, "mean_interband_ε2_from_800_to_2500_nm": 7.6}, "ground_state": {"method": "r²SCAN", "program": "dft", "energy_above_hull_meV_per_atom": 57, "magnetic_order": "none"}, "notes_on_the_results": {"notes": ["The free electrons' plasma energy is 2.06 eV (2.1 along b, 2.1 perpendicular to the bc plane and 2.0 along c). The mean ε₁ first rises through zero at 0.61 eV, but with an ε₂ of 4.5 that is too damped to count as a plasmon. With such a loss a zero counts only if its width is under a fifth of its energy, and this one's width is 0.14 eV, which depends on the assumed damping. The lowest zero that is sharp, or has little loss, is the plasmon at 16.88 eV.", "Up to 8 eV, the mean ε₂ of the transitions between bands has a local peak of 14 at 1.4 eV. It is already over 1 at 0.3 eV, the lowest energy that is looked at, so no onset is given. A clear window, in which it stays under 1 just above the plasmon, is looked for only where the plasmon lies under 5 eV.", "At 633 nm, depending on the polarisation, the reflectance runs from 38 to 41%, a contrast of 3 points.", "Between 0.5 and 5 eV, a small sphere of it in water absorbs with its most prominent peak at 0.62 eV, where its cross-section for each volume is 8.4 μm² per μm³ and ε is −1.7 + 4.8i for the polarisation that absorbs most. By 5 eV that cross-section has risen further, to 50. The sphere's plasmon needs ε₁ near −3.5 and a small ε₂.", "From 5.80 eV to 6.65 eV, ε₁ is negative for one polarisation and positive for another, and that is the widest of several such stretches. But to count as hyperbolic it has to be larger in size than ε₂ in both, and no such range is 0.05 eV wide. Within that stretch it comes nearest at 6.14 eV, where ε is −0.89 + 7.9i along b and 0.96 + 8.4i at 35° from c."]}, "run_times": {"this_property": ["r²SCAN single point with independent-particle optics (8 atoms, 320 k-points, 160-point k-mesh for the optics, 134 bands, k·p interpolation between the k-points): 81 s on 4 vCPUs (AMD EPYC)."]}}